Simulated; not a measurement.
{"formula": "CuTh2(PO4)3", "space_group": "C2/c", "property": "surface energy and band edges", "of": {"face": "(1 1 -1)", "terminations": ["Cu, with O at 0.20 Å, half a plane of O at 0.86 Å, ThPO2 at 1.61 Å, O at 1.74 Å, PO2 at 1.88 Å, O at 2.22 Å, CuO (out of CuO2) at 2.43 Å and O at 2.66 Å beneath it as cut", "O (out of CuO2), with P at 1.51 Å, half a plane of O at 1.63 Å, Th at 1.82 Å, O at 1.90 Å, O at 2.36 Å and O at 2.55 Å beneath it as cut"]}, "method": {"name": "r²SCAN on a slab", "program": "dft"}, "notes": ["The cut isn't flat, but goes round some atoms.", "The cut breaks 11.7 Th–O (2.31 to 2.67 Å) and 1.0 Cu–O (1.83 Å) bonds per nm², for the two new faces together.", "The slab's two sides differ, so its energy and stress are their means, and any pair of numbers is in the order of the terminations.", "The slab is bare and stoichiometric. A learned potential (PET-OMat) chose its cut.", "The values leave out spin–orbit coupling.", "The remaining notes are on the crystal's structure and ground state.", "r²SCAN puts Cu's and Ag's filled d levels too high, so such a compound's gap is typically 0.8 to 1.5 eV too narrow, and can close."], "caution": "Some of these results are doubtful; see the notes after them.", "values": {"mean_surface_energy_J_per_m2": null, "ionisation_energy_eV": null, "electron_affinity_eV": null}, "structure": {"cell": {"a": 22.249, "b": 6.758, "c": 7.059, "beta": 109.77}, "sites": [["Cu", "4a", 0, 0, 0], ["Th", "8f", 0.1398, 0.3535, 0.1239], ["P", "4e", 0, 0.3571, 0.25], ["P", "8f", 0.1813, 0.182, 0.6685], ["O", "8f", 0.0351, 0.2219, 0.1424], ["O", "8f", 0.0523, 0.4837, 0.3923], ["O", "8f", 0.1451, 0.0128, 0.1123], ["O", "8f", 0.1522, 0.3144, 0.7971], ["O", "8f", 0.1718, 0.3123, 0.4807], ["O", "8f", 0.2484, 0.3544, 0.2168]], "relaxed_in": "r²SCAN", "starting_structure": "a measured one from the Crystallography Open Database", "slab": {"atoms": 180, "thickness_A": 24.4, "surface_cell": {"a": 9.77, "b": 11.48, "gamma": 65.7}}}, "ground_state": {"method": "r²SCAN", "program": "dft", "energy_above_hull_meV_per_atom": 0, "magnetic_order": "none"}, "notes_on_the_results": {"notes": ["As cut, the slab has an electric field inside, from a polar cut or from charge that passes between its sides, and it wasn't relaxed. Another termination of this face needn't have one. Such a field tilts a slab's levels, and makes its energy depend on its thickness. So its figures are unreliable, and none is given as a value."], "on_the_method": {"known_error": "None applies, since it gives no value."}}, "run_times": {"this_property": ["The learned potential PET-OMat, first guess at the structure, which DFT may not use (36 atoms): 15 s on 4 vCPUs (AMD EPYC).", "The learned potential PET-OMat, screening and relaxations of candidate slabs, 6 runs: from 2.5 min (at most 128 atoms, 1 face) to 20 min (at most 128 atoms, 13 faces) on 16 vCPUs, summing to 43 min.", "r²SCAN single point, 14 runs: from 16 s (36 atoms, 30 k-points) to 16 min (180 atoms, 30 k-points, cell with vacuum) on 16 vCPUs (Intel Xeon), summing to 60 min.", "r²SCAN single point, 6 runs (36 atoms): from 27 s (3×3×3 k-mesh) to 54 s (24 k-points) on 4 vCPUs (Intel Xeon), summing to 4.2 min.", "r²SCAN relaxation in a fixed cell, 2 runs (9 k-points, cell with vacuum): 46 s (36 atoms, 9 steps) and 2.4 min (72 atoms, 12 steps) on 16 vCPUs (Intel Xeon).", "r²SCAN single point with band energies (72 atoms, 9 k-points, bands at 16 k-points, cell with vacuum): 72 s on 16 vCPUs (Intel Xeon).", "r²SCAN single point with band energies (36 atoms, 15 k-points, bands at 1 k-point): 20 s on 4 vCPUs (Intel Xeon).", "HSE06 single point with band energies (36 atoms, 15 k-points, bands at 1 k-point): 32 s on 16 vCPUs (Intel Xeon).", "HSE06 single point (36 atoms, 4 k-points, cell with vacuum): 40 s on 16 vCPUs (Intel Xeon).", "Together these used 29 vCPU-hours.", "These runs were for 5 cuts of its faces together."]}}